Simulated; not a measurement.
{"formula": "C8H5CuN7O2", "space_group": "P-1", "property": "magnetic ordering temperature, exchange couplings and magnons", "method": {"name": "r²SCAN+rVV10 fit to collinear orders' energies, with a classical Monte Carlo", "program": "The DFT code and UppASD 6.0.2", "known_error": "Our tests had too few crystals with such spins to give its error."}, "notes": ["These values belong to the calculated collinear order, which may well not be the real one, and another order would have others.", "The couplings are from the energies of collinear orders, with the relaxed crystal held. 13 runs were made, in cells of up to 92 atoms. The k-meshes have 12 to 18 points.", "This fit gave KCuF₃ five times its measured temperature, so with spins on Cu its temperatures may be far too high.", "The Curie–Weiss temperature is much rougher than an ordering temperature, and can have the wrong sign where couplings compete.", "A coupling's neighbours are the number of such pairs that an atom of its first site has, on average.", "With the same couplings, quantum spins S would have mean-field and Curie–Weiss temperatures (S + 1)/S times as large as these classical ones.", "An element's sites are numbered as they come in the structure.", "The remaining notes are on the crystal's structure and ground state.", "r²SCAN makes azides too stable beside N₂. So an azide can seem stable though the real one would release energy by giving off N₂.", "Without a U, the gap in r²SCAN+rVV10 of a compound with moments on an open d shell can be several times too narrow.", "r²SCAN+rVV10 can choose the wrong magnetic order, or give one to a crystal that really has none."], "caution": "Some of these results are doubtful; see the notes after them.", "structure": {"cell": {"a": 6.755, "b": 7.677, "c": 11.255, "alpha": 97.15, "beta": 106.22, "gamma": 113.14}, "sites": [["Cu", "1a", 0, 0, 0], ["Cu", "1d", 0.5, 0, 0], ["C", "2i", 0.0005, 0.1591, 0.3705], ["C", "2i", 0.0098, 0.3203, 0.5716], ["C", "2i", 0.1101, 0.7838, 0.5561], ["C", "2i", 0.1209, 0.9321, 0.7707], ["C", "2i", 0.2311, 0.1999, 0.428], ["C", "2i", 0.2421, 0.3661, 0.6257], ["C", "2i", 0.3001, 0.5416, 0.8456], ["C", "2i", 0.3536, 0.3039, 0.5556], ["O", "2i", 0.0209, 0.9988, 0.829], ["O", "2i", 0.3127, 0.9302, 0.8197], ["N", "2i", 0.2164, 0.88, 0.0418], ["N", "2i", 0.2377, 0.8215, 0.1369], ["N", "2i", 0.2568, 0.7641, 0.2265], ["N", "2i", 0.3337, 0.3125, 0.0888], ["N", "2i", 0.3706, 0.4855, 0.7535], ["N", "2i", 0.3963, 0.4191, 0.2025], ["N", "2i", 0.4825, 0.6682, 0.9446], ["H", "2i", 0.0752, 0.6316, 0.3728], ["H", "2i", 0.1224, 0.4901, 0.8377], ["H", "2i", 0.29, 0.8183, 0.6011], ["H", "2i", 0.3132, 0.1512, 0.3704], ["H", "2i", 0.4672, 0.6617, 0.3986]], "relaxed_in": "r²SCAN+rVV10", "starting_structure": "a measured one from the Crystallography Open Database"}, "values": {"curie_temperature_K": null, "mean_field_temperature_K": 69, "curie_weiss_temperature_K": 69, "model_keeps_the_order": true, "magnon_bandwidth_meV": 72, "mean_spins_with_what_they_induce_μB": {"Cu1": 1.0, "Cu2": 1.0}, "chief_couplings": [{"pair": "Cu1–Cu2", "distance_Å": 3.38, "neighbours": 2, "J_meV": 9.0}, {"pair": "Cu1–Cu1", "distance_Å": 6.75, "neighbours": 2, "J_meV": 0.03}, {"pair": "Cu2–Cu2", "distance_Å": 6.75, "neighbours": 2, "J_meV": -0.02}]}, "ground_state": {"method": "r²SCAN+rVV10", "program": "dft", "energy_above_hull_meV_per_atom": 350, "magnetic_order": "ferromagnetic", "kind_of_order_is_decided_in_this_method": false}, "notes_on_the_results": {"notes": ["They are fitted to E = −Σ J e·e over pairs of unit vectors, so a positive J favours parallel spins. There are 5 couplings, out to 10.8 Å, which take in those of longer bonds. Of the couplings, 2 are too small to tell from none, and taken as none. The fit misses the energies by 0.00 meV per spin, where those energies span 18 meV per spin.", "All of one atom's couplings add up to: Cu1 +18.0, Cu2 +17.9 meV.", "In the model this order is stable against every small turn, so no spiral, canting or other order lies lower.", "In a classical Monte Carlo (UppASD) it orders at 2.2 K, against 69 K in mean field. Its couplings of over a twentieth of the strongest join the spins only into chains. The Monte Carlo's figure then rests on what little holds the order together, and on the shape of the sample that was simulated, so it isn't given as a value. Whether and where the real crystal orders would also depend on quantum fluctuations and on the anisotropy, which is left out.", "The magnons are from linear spin-wave theory without anisotropy, and some spins twist almost freely, at least in one direction, so no stiffness is given for the long waves.", "The remaining notes are on the crystal's structure and ground state.", "Its volume ends 6% smaller than in the measured structure from which it began. The calculation leaves out thermal and zero-point expansion.", "The magnetic order is undecided, since the lowest states are too close to rank with confidence."]}, "run_times": {"this_property": ["r²SCAN+rVV10 single point, 13 runs (spin-polarised): from 10 s (46 atoms, 18 k-points) to 34 s (92 atoms, 12 k-points) on 16 vCPUs (AMD EPYC), summing to 5.3 min.", "UppASD, classical Heisenberg Monte Carlo temperature scan with the model's ground state and spin waves (2 spins and 4 couplings per cell, supercells of some thousands of spins): 22 s on 16 vCPUs (Intel Xeon).", "Together these used 90 vCPU-minutes."]}}